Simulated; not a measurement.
{"fragment": "Al(C2H5)2(acac)", "formula": "AlC9H17O2", "abbreviations": {"acac": "acetylacetonate, C5H7O2"}, "face": "η₂-CuAl(001)", "about": "Part of a network of reactions for the thermal atomic layer deposition of CuAl on itself. The slab was cut from the crystal at rev-vdW-DF2's lattice (a = 12.064, b = 4.085, c = 6.914 Å), and is 11.3 Å thick, with its lowest 70% of atoms held and Al and Cu outermost. That cell is monoclinic, with β = 124.9°. In rev-vdW-DF2 it had the lowest surface energy of 43 endings of 6 low-index faces that aren't polar, each in its smallest cell, at chemical potentials midway between those of the film's equilibria with its two neighbouring solids. In rev-vdW-DF2's tests of this slab with Cl, CO and an adatom, a finer k-mesh than the energies' moved an energy of adsorption by up to 0.02 eV (1.6%), a wider cell (where the site was the same) by 0.01 eV (1.1%), and more held layers by 0.05 eV (3.6%), where the percentages are of those energies' mean size. The film is taken to be this form of the crystal, though it may grow in another, or be amorphous.", "method": "Plane-wave PAW DFT. rev-vdW-DF2 made the structures and vibrations, from starts that learned potentials proposed, and r²SCAN+rVV10, optB88-vdW and RPBE are single points on those structures. optB88-vdW is close kin to rev-vdW-DF2, so their agreement shows little, and RPBE has no dispersion, so it binds large fragments too weakly. A star marks what is adsorbed. Each fragment is alone in its cell on a clean face, where a film that grows is crowded and rough. Energies are electronic, with no zero-point energy unless they say so. The slab is Al72Cu66, with its lowest 96 atoms held, in a cell of 1.48 nm² by 32.5 Å, with a dipole correction. Its k-mesh is 2×2 shifted for structures and 3×3 shifted for energies, which are extrapolated from a Gaussian smearing of 0.2 eV. Each energy had a search for lower electronic states. rev-vdW-DF2's also tested for a magnet, and the other methods have spin only where it found one. Free molecules and solids were relaxed in rev-vdW-DF2 too, in cells and meshes of their own, and each method has one cutoff for them and the slab. Atoms count as bonded within 1.22 times the sum of their covalent radii plus 0.1 Å, and hollows of different stacking aren't told apart. Wavenumbers are with the slab held still, so by the reduced mass the stretch of a bond to one of its atoms is too low, by up to about half where that atom is much the lighter.", "search": "The learned potential PET-MAD relaxed 112 starts, which were made by docking it at random sites. It then tried 96 changes to the lowest. Another learned potential relaxed 144 more starts. DFT relaxed 4 of the proposed structures.", "known_errors": ["Against 9 binding energies of H, O and small molecules on Ru, Rh and Ir, derived from measurements, the mean absolute error was 0.33 eV (29% of the mean size) in rev-vdW-DF2, 0.49 (43%) in r²SCAN+rVV10, 0.33 (29%) in optB88-vdW and 0.29 (25%) in RPBE. In rev-vdW-DF2, all of them were too strong. RPBE's error is mostly that of NH₃ and two alkanes, which it binds too weakly or not at all. In rev-vdW-DF2, 7 differences between them of over 0.2 eV (0.61 on average) were 25% off, and 100% had the right sign. So rev-vdW-DF2 missed our pass mark (0.2 eV and 25%, with differences under 50% off and 85% right in sign). Trends between faces are barely tested. No measured case had a halogen, a precursor or a large ligand, or was on Mo or a compound.", "In all 26 whole reactions that were checked against tabulated enthalpies (of metal halides, carbonyls and RuO₄), all four methods put the way from the gaseous precursor to the film too far uphill, by a mean 1.6 to 1.9 eV a molecule (47% to 57% of the mean size). Their spread doesn't show this error, and how it's shared among the steps is unknown.", "A random 75 early fragments were searched again, about three times as hard and from another seed. In rev-vdW-DF2 that found a state over 0.1 eV lower (3% of a mean formation energy) in 6 of them, by at most 0.8 eV. The larger ones among them had had about 50 to 65 starts on PET-MAD, where later ones have 112."], "first_starts_that_became_something_else_on_PET-MAD": {"Al(C2H5)(acac)* + C2H5*": 22}, "adsorption_energy_eV": {"reaction": "Al(C2H5)2(acac)(g) → Al(C2H5)2(acac)*", "rev-vdW-DF2": -2.28, "r²SCAN+rVV10": -2.44, "optB88-vdW": -2.52, "RPBE": -0.29, "range": "2.23 eV, 118% of their mean size (0.24 eV without RPBE)", "signs": "agree"}, "formation_energy_eV": {"reaction": "Al(solid) + 9 CH4(g) + 2 H2O(g) → Al(C2H5)2(acac)* + 11.5 H2(g)", "rev-vdW-DF2": 3.95, "r²SCAN+rVV10": 4.7, "optB88-vdW": 3.32, "RPBE": 7.43, "range": "4.11 eV, 85% of their mean size (1.38 eV without RPBE)", "signs": "agree"}, "desorption": {"about": "Whole, by detailed balance with an ideal gas, assuming that every collision sticks with no barrier, on 15 sites a nm². It may react sooner. The adsorbate's atoms vibrate harmonically on a rigid slab, with imaginary modes and those under 50 cm⁻¹ raised to that, which understates the entropy of what is loosely bound.", "°C": [200, 300, 400], "rev-vdW-DF2_zero_point_change_on_adsorbing_eV": -0.01, "free_energy_of_adsorption_at_10_Pa_eV": {"rev-vdW-DF2": [-0.67, -0.32, 0.01], "r²SCAN+rVV10": [-0.82, -0.48, -0.14], "optB88-vdW": [-0.9, -0.56, -0.22]}, "log10_rate_constant_per_s": {"rev-vdW-DF2": [-3.3, 0.9, 3.8], "r²SCAN+rVV10": [-5.0, -0.5, 2.6], "optB88-vdW": [-5.8, -1.2, 2.0], "range": [2.5, 2.1, 1.8]}, "unbound_at_this_structure_or_too_weakly_bound_for_a_rate_in": ["RPBE"]}, "in_rev-vdW-DF2": {"bonded": "C to 1 Al; O to 1 Al (×2)", "bonds_to_the_slab_Å": {"C20–Al(s)": [2.13], "O21–Al(s)": [1.87], "O29–Al(s)": [1.92]}, "own_bonds_Å": {"Al1–C2": 1.97, "C2–C5": 1.54, "Al1–C9": 2.0, "C9–C12": 1.54, "C16–C20": 1.52, "Al1–O21": 1.88, "C20–O21": 1.5, "C20–C22": 1.48, "C22–C24": 1.36, "C24–C25": 1.49, "Al1–O29": 1.88, "C24–O29": 1.42}, "bader_charge_e": -1.68, "bader_charges_e": {"Al1": 2.37, "C2": -0.64, "C5": 0.03, "C9": -0.63, "C12": 0.03, "C16": 0.03, "C20": -0.11, "O21": -1.42, "C22": -0.07, "C24": 0.36, "C25": 0.04, "O29": -1.42}, "work_function_eV": {"clean": 4.1, "with_it": 3.89}, "largest_move_of_a_slab_atom_Å": 0.42, "wavenumbers_cm-1": "40 59 65 83 90 107 115 131 145 156 163 188 196 198 204 216 224 240 257 267 317 341 362 390 396 473 513 552 571 578 619 636 675 708 724 825 836 876 901 910 914 931 968 982 994 1004 1011 1047 1120 1137 1171 1179 1204 1215 1272 1348 1356 1359 1363 1366 1403 1404 1414 1426 1438 1441 1447 1452 1460 1587 2731 2912 2913 2913 2914 2917 2918 2953 2954 2969 2970 2972 2977 2992 2995 3023 3056", "poses_and_their_eV_above_it_on_the_structures_mesh": [["C to 1 Al; O to 1 Al (×2)", 0.0], ["C to 1 Cu; O to 1 Al (×2); C to 1 Al", 0.12]], "structure_Å": "Al1 0.00 0.00 2.93; C2 0.22 -0.49 4.83; H3 1.16 -1.04 5.03; H4 0.29 0.44 5.43; C5 -0.98 -1.32 5.33; H6 -0.91 -1.57 6.40; H7 -1.93 -0.80 5.18; H8 -1.06 -2.28 4.79; C9 -1.51 1.26 2.63; H10 -1.15 1.92 1.80; H11 -2.43 0.76 2.27; C12 -1.84 2.16 3.83; H13 -2.19 1.56 4.69; H14 -0.96 2.72 4.17; H15 -2.63 2.89 3.60; C16 1.43 -3.37 2.90; H17 1.01 -3.13 3.89; H18 0.73 -4.08 2.41; H19 2.39 -3.89 3.04; C20 1.61 -2.14 2.03; O21 0.27 -1.50 1.83; C22 2.60 -1.18 2.55; H23 3.49 -1.64 2.99; C24 2.60 0.18 2.52; C25 3.60 1.05 3.21; H26 3.85 1.93 2.59; H27 3.18 1.44 4.15; H28 4.52 0.50 3.43; O29 1.44 0.88 2.10; Al(s) 2.62 -2.58 0.21; Al(s) -0.57 -1.66 0.17; Al(s) 1.53 1.25 0.22"}, "run_times": ["a search for a fragment's poses with the learned potential PET-MAD (167 atoms): 2,303 s on 16 vCPUs (AMD EPYC).", "relaxations with a learned potential, and not DFT (167 atoms): 47 s on one shared H100.", "rev-vdW-DF2 relaxation of a slab, 5 runs (138 to 167 atoms): 83 to 817 s each on 16 vCPUs (AMD EPYC, Intel Xeon).", "rev-vdW-DF2 single point on a slab, with a search for lower electronic states, 2 runs (138 atoms): 90 to 784 s each on 16 vCPUs (AMD EPYC).", "r²SCAN+rVV10 single point on a slab, with a search for lower electronic states, 2 runs (138 to 167 atoms): 339 to 537 s each on 16 vCPUs (AMD EPYC).", "optB88-vdW single point on a slab, with a search for lower electronic states, 2 runs (138 to 167 atoms): 136 to 152 s each on 16 vCPUs (AMD EPYC).", "RPBE single point on a slab, with a search for lower electronic states, 2 runs (138 to 167 atoms): 117 to 122 s each on 16 vCPUs (AMD EPYC).", "a run of the DFT code that needed more memory (167 atoms): 1,606 s on 16 vCPUs (Intel Xeon).", "rev-vdW-DF2 single point on a slab, with a search for lower electronic states (167 atoms): 494 s on 32 vCPUs (Intel Xeon).", "rev-vdW-DF2 force constants of an adsorbate by finite differences in the DFT code, 5 runs (167 atoms): 1,271 to 2,690 s each on 16 vCPUs (AMD EPYC, Intel Xeon)."]}